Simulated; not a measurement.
{"property": "XPS core-level shifts at a defect", "host": "zinc-blende GaP", "formula": "GaP", "space_group": "F-43m", "defect": "Pt on a site of Ga", "symbol": "Pt_Ga(-3)", "charge": -3, "series": ["Core-level shifts of the host's atoms around a guest on a site of Ga in zinc-blende GaP"], "method": "Every value is calculated by DFT, and not measured, in the plane-wave PAW program VASP 6.6.1. The cell has 216 sites, on a lattice from r²SCAN in our DFT code, with one mean-value k-point, a cutoff of 410 eV, a finer grid for the density than usual and the PAW files Ga_GW, P_GW and Pt. The Ga that gets a hole has Ga_d_GW instead, whose d shell is in the valence, both with the hole and without, but not in the relaxation or the table of atoms. The start is the lowest state of this charge in an earlier search of many sites, shapes and spins, in r²SCAN and HSE06. Its relaxation is in the meta-GGA r²SCAN, as a closed shell. That state's bonds, charges and core levels are used to choose at most three atoms, within 5.5 Å of the defect. On that structure, r²SCAN, the screened hybrid HSE06 and the GGA PBEsol give each one's binding energy as the difference of two total energies (ΔSCF), without and with a whole core hole. Its electron leaves the cell, the valence electrons relax, and the atoms and the other core electrons are held. The hole has no spin, and there is no spin–orbit coupling. Such an energy holds a constant of the PAW file, so only its shift is given, from a reference in the same supercell. Our own code aligns each cell with the perfect one by its far atoms' core levels, and takes out the potential of a charged defect's images, as Kumagai and Oba's point charges (Phys. Rev. B 89, 195205) in the crystal's calculated static permittivity. Bader charges are from critic2, with the smooth valence density summed in the whole density's basins, so they can differ from all-electron ones. The warm-ups start from neutral atoms' density, which in a charged cell draws a harmless warning from VASP's mixer (BRMIX).", "definitions": "A positive shift is to a higher binding energy. It's that between two peaks of one sample, with one Fermi level, in the limit of few defects. A defect that moves the Fermi level also moves all the peaks together, which isn't counted. A charged defect's own potential is counted, with no screening by free carriers or by a nearby defect of the other sign. The initial-state part is from the Kohn–Sham core level in the ground state, and the screening part is the rest, which is negative where the electrons screen the hole better than at the reference. The final state is the one that an SCF with a closed shell reached, and there are no satellites, widths or intensities. Few atoms lie beside a dilute defect, so a shift doesn't show that its peak could be seen. A small v is a vacancy.", "lab_check": "This method missed its lab check, whose mark was a mean miss of 25%. On 36 shifts of a host's atom with one or two known bonds changed, r²SCAN's mean miss was 0.63 eV, or 56% of the measured shifts' mean size (59% in HSE06 and 52% in PBEsol). Of the 34 that were measured at 0.3 eV or more, it gave 33 the right sign and 1 almost no shift, but it gave the smaller shift of Si–H in silicon the wrong sign. All are lines of O, C, Si, Ge or As, so no metal's line was checked, and none was measured at a lone defect in a bulk crystal. They are of the same bond at a surface, at an interface or in a film, where its strain, screening and charge differ. Our shift was too large in 13 of the 14 where our defect was charged (mostly O–H), and too small in 15 of the 22 where it was neutral. On 6 shifts between two forms of a guest, mostly in heavily doped or implanted samples, r²SCAN's mean miss was 2.55 eV (89%), with every sign right. Most of that miss is from two shifts in SiO₂ between forms of opposite charge, which it made about 2.5 times too large.", "known_error": "In our tests in r²SCAN, a cell about twice as large moved 35 shifts at 16 charged defects by a mean 0.02 eV (1.5% of their mean size) and at most 0.08, and 12 shifts at 6 neutral ones by a mean 0.04 eV (6%) and at most 0.15, at a deep defect in silicon. A cutoff of 600 eV with harder PAW files for the light elements moved 20 shifts by a mean 0.01 eV (0.7%). Like atoms' core levels in the perfect cells differ by up to 0.04 eV, and mostly by under 0.01, so a shift of under 0.1 eV means little. Searching 47 defects again, with three times the random moves, found a state that was over 0.1 eV lower at 5 of their 154 stable charges (3%), all in oxides.", "notes": ["Pt's own line isn't given, as this defect is the reference for Pt's other forms in this crystal.", "With one k-point, atoms that should be alike beside a deep defect in silicon can differ in their places and shifts, and the most shifted of them is the one given. This host has shown the same error.", "In our tests on a few gas molecules, the frozen core of this PAW file for P made P 2p shifts about 8% larger than all-electron ΔSCF's in PySCF."], "lines": [{"line": "P 2p", "atom": "P2", "which": "the P whose bonds the defect changes most, or one of several such, which is on or near a site of its own, 2.3 Å from the nearest part of the defect", "neighbours_in_r²SCAN": "1 Pt at 2.30 Å and 3 Ga at 2.30 to 2.31 Å", "Bader_charge_in_r²SCAN_e": -0.54, "against": "the line of P in the perfect crystal", "shift_eV": {"r²SCAN": -1.17, "HSE06": -1.22, "PBEsol": -1.08}, "agreement_between_methods": "The three methods agree on the sign. They span 0.14 eV, or 12% of their mean size.", "parts_in_r²SCAN_eV": {"initial_state": -1.16, "screening": -0.01}, "alignment_and_images_included_in_r²SCAN_eV": -0.6, "reference_sites_in_r²SCAN": [{"neighbours": "4 Ga at 2.36 Å", "Bader_charge_e": -0.8}]}, {"line": "Ga 2p", "atom": "Ga8", "which": "of the Ga at and around the defect, the one with the largest initial-state shift, which is on or near a site of its own, 3.8 Å from the nearest part of the defect", "neighbours_in_r²SCAN": "4 P at 2.30 to 2.39 Å", "Bader_charge_in_r²SCAN_e": 0.77, "against": "the line of Ga in the perfect crystal", "shift_eV": {"r²SCAN": -1.09, "HSE06": -1.1, "PBEsol": -1.02}, "agreement_between_methods": "The three methods agree on the sign. They span 0.08 eV, or 7% of their mean size.", "parts_in_r²SCAN_eV": {"initial_state": -1.01, "screening": -0.08}, "alignment_and_images_included_in_r²SCAN_eV": -0.59, "reference_sites_in_r²SCAN": [{"neighbours": "4 P at 2.36 Å", "Bader_charge_e": 0.8}]}], "structure_in_r²SCAN": {"shape": "One Pt lies on a 4-fold site of Ga, with 4 P at 2.30 Å.", "largest_force_eV_per_Å": 0.02, "triplet_above_the_closed_shell_at_this_structure_and_k_point_eV": 0.9, "nearest_and_most_shifted_atoms": {"columns": "atom, x, y and z (Å from the defect's middle), Bader charge (e), and initial-state shift (eV; Ga 2p and P 2p) from its own site in the perfect crystal, or for one of the defect's own atoms from its reference. The initial-state shifts of Ga are rough here, with the d shell frozen, which has moved them by up to 0.6 eV, or more than their size", "rows": ["Pt1 0.000 0.000 0.000 -0.56 –", "P2 -1.326 1.326 -1.323 -0.54 -1.16", "P3 -1.332 -1.325 1.326 -0.55 -1.19", "P4 1.325 -1.326 -1.335 -0.55 -1.19", "P5 1.327 1.336 1.326 -0.55 -1.19", "Ga6 2.685 -2.685 -0.066 +0.77 -1.06", "Ga7 2.686 0.067 2.686 +0.77 -1.05", "Ga8 -0.067 -2.685 2.687 +0.77 -1.06", "Ga9 -2.689 0.065 -2.687 +0.77 -1.05", "Ga10 -0.065 2.690 -2.689 +0.77 -1.05", "Ga11 -2.690 2.691 -0.063 +0.77 -1.05", "Ga12 -2.695 -0.062 2.688 +0.77 -1.04", "Ga13 -2.693 -2.690 0.063 +0.77 -1.04", "Ga14 2.689 -0.062 -2.695 +0.77 -1.04", "Ga15 0.061 -2.691 -2.694 +0.77 -1.04", "Ga16 0.062 2.694 2.693 +0.77 -1.04"]}, "primitive_cell_Å": ["2.7260 -2.7260 0.0000", "-2.7260 0.0000 -2.7260", "2.7260 2.7260 0.0000"], "supercell_matrix": [[-3, -6, -3], [-3, 0, 3], [-3, 0, -3]], "nearest_image_Å": 16.4}, "run_times": ["r²SCAN relaxation in VASP, with core levels and a triplet's single point (216 atoms): 1,164 s on 16 vCPUs (AMD EPYC).", "r²SCAN relaxation of the perfect cell in VASP, with core levels (216 atoms): 505 s on 16 vCPUs (AMD EPYC).", "r²SCAN single point in VASP, and its Bader charges in critic2, 2 runs (216 atoms): 823 to 1,060 s each on 16 vCPUs (AMD EPYC, Intel Xeon).", "r²SCAN single points without a core hole and with each, in VASP, from a semilocal warm-up, 4 runs (216 atoms): 863 to 1,031 s each on 16 vCPUs (AMD EPYC, Intel Xeon).", "HSE06 single point without a core hole, in VASP, from a semilocal warm-up, 4 runs (216 atoms): 1,952 to 2,637 s each on 16 vCPUs (AMD EPYC, Intel Xeon).", "HSE06 single point with a core hole, in VASP, from a semilocal warm-up, 4 runs (216 atoms): 1,375 to 2,580 s each on 16 vCPUs (AMD EPYC, Intel Xeon).", "PBEsol single points without a core hole and with each, in VASP, from a semilocal warm-up, 4 runs (216 atoms): 366 to 818 s each on 16 vCPUs (AMD EPYC, Intel Xeon).", "PBEsol single point without a core hole, in VASP, from a semilocal warm-up (216 atoms): 176 s on 16 vCPUs (Intel Xeon)."]}